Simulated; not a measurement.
{"material": "Cmcm BaPd(010) on Pnma PtSi(011)", "family": "joints between two conductors", "design": {"substrate": "PtSi", "film": "BaPd", "fit": 1}, "method": "One abrupt interface between two stoichiometric slabs in vacuum, at 0 K, with the film strained to the substrate. Indices are on the axes of each space group's standard setting. Each crystal was relaxed beforehand in r²SCAN+rVV10 in VASP. The learned potential PET-MAD ranked its faces and endings, and with D3 chose the arrangement, and but for magnetic metals and some other magnets set the film's thinning and inner displacements and each slab's far face, which DFT holds as they are. r²SCAN+rVV10 in our DFT code (PAW, 480 eV, dipole correction) relaxed up to 6 Å on each side of the interface, and the same atoms of each slab alone, for up to three pairs of endings. The values are those of the pair with the highest work of separation less the cost of its two cuts, which is the potential's less what the bare slabs gain in DFT.", "check_against_measurements": {"summary": "The works were compared with published values for 30 pairs. The 6 pairs of solid elements, whose values rest on estimated surface energies, were 0.27 J/m² off (root mean square), but the 24 of a metal on a carbide, nitride or boride, mostly measured as liquid drops and then raised by 28% (the median by which the solid metals' calculated surface energies exceed their liquids' measured surface tensions), were 1.3 J/m² too high on average, and their differences hardly beat predicting none (1.15 against 1.26 J/m²). The work functions of 41 faces, nearly all of elements, were 0.31 eV off, and 0.11 eV too low on average. Works between other compounds, and the distance, are unchecked. About a fifth of the library was added after this comparison: most of its magnets, ordered alloys and semimetals, every crystal of over 24 atoms, and those with Pr, Nd or a noble gas.", "properties": {"work of separation": {"bar": "missed, with an error in a change of 1.18 J/m², against a bar of 0.45 and 1.44 for predicting no change", "least_change_taken_as_resolved": "1.45 J/m²"}, "contact potential": {"bar": "missed, with an error in a change of 0.41 eV, against a bar of 0.30 and 0.82 for predicting no change", "least_change_taken_as_resolved": "0.45 eV"}}}, "warnings": ["Nothing tests how far the two crystals would react in time, or whether this interface could be grown. Other faces, endings or oxygen contents can give very different values."], "caution": "Some of these results are doubtful; see the notes after them.", "substrate": {"formula": "PtSi", "space_group": "Pnma", "lattice_lengths_A": [5.611, 3.606, 5.932], "face": "(011)", "cells_in_the_ending": 1, "outer_planes_before_relaxing": "Si₂, Pt₂ at 0.9 Å, Pt₂ at 1.2 Å, Si₂ at 2.1 Å", "on_the_relaxed_bare_face": "each element's outermost atom lies at a depth of 0.0 Å for Si and 1.0 Å for Pt", "bare_work_function_eV": 5.03}, "film": {"formula": "BaPd", "space_group": "Cmcm", "lattice_lengths_A": [4.395, 11.812, 4.611], "face": "(010)", "cells_in_the_ending": 1, "outer_planes_before_relaxing": "Ba, Pd at 0.8 Å, Pd at 2.5 Å", "on_the_relaxed_bare_face": "each element's outermost atom lies at a depth of 0.0 Å for Ba and 1.0 Å for Pd", "note": "The lattice lengths are the unstrained crystal's, and the bare levels the strained film's.", "bare_work_function_eV": 2.13}, "fit": "8 cells of BaPd(010) on 4 of PtSi(011), with [001] along [11-1], in 155.8 Å² and 192 atoms; the film is strained by +0.5% and −4.3% in the plane and +3.1% along its normal", "values": {"work_of_separation_J_per_m2": 1.93, "shortest_distance_across_A": 2.33, "contact_potential_eV": -2.9}, "standard_errors": {}, "definitions": {"work_of_separation_J_per_m2": "The energy to part the interface into two relaxed slabs, with the film still strained.", "shortest_distance_across_A": "The shortest distance between an atom of the substrate and one of the film.", "contact_potential_eV": "The film's work function less the substrate's, on the bare faces that join."}, "search": ["the learned potential PET-MAD, with D3's dispersion, relaxed 32 placings, and has a work of separation of 2.08 J/m² for this one", "PtSi ends, before relaxing and in one cell of its face, in Si₂, Pt₂ at 0.9 Å, Pt₂ at 1.2 Å, Si₂ at 2.1 Å", "BaPd ends, before relaxing and in one cell of its face, in Ba, Pd at 0.8 Å, Pd at 2.5 Å"], "other_endings": [], "bonding": "shortest distance across 2.33 Å (Pd–Si, the film's atom first); contacts within 1.17 times their covalent radii and 0.7 Å of both atoms' shortest: Pd–Si 5.1 per nm² at 2.33–2.59 Å, Pd–Pt 0.6 per nm² at 3.02 Å, Ba–Si 1.3 per nm² at 3.06–3.34 Å, Ba–Pt 12.2 per nm² at 3.20–4.01 Å", "structure": {"cell_A": [[5.611, 6.942, 0.0], [-11.221, 13.884, 0.0], [0.0, 0.0, 35.84]], "symbols": "Si Si Pt Pt Pt Pt Si Si Si Si Pt Pt Pt Pt Si Si Si Si Pt Pt Pt Pt Si Si Si Si Pt Pt Pt Pt Si Si Si Si Pt Pt Pt Pt Si Si Si Si Pt Pt Pt Pt Si Si Si Si Pt Pt Pt Pt Si Si Si Si Pt Pt Pt Pt Si Si Si Si Pt Pt Pt Pt Si Si Si Si Pt Pt Pt Pt Si Si Si Si Pt Pt Pt Pt Si Si Si Si Pt Pt Pt Pt Si Si Si Si Pt Pt Pt Pt Si Si Si Si Pt Pt Pt Pt Si Si Si Si Pt Pt Pt Pt Si Si Si Si Pt Pt Pt Pt Si Si Ba Pd Pd Ba Ba Pd Pd Ba Ba Pd Pd Ba Ba Pd Pd Ba Ba Pd Pd Ba Ba Pd Pd Ba Ba Pd Pd Ba Ba Pd Pd Ba Ba Pd Pd Ba Ba Pd Pd Ba Ba Pd Pd Ba Ba Pd Pd Ba Ba Pd Pd Ba Ba Pd Pd Ba Ba Pd Pd Ba Ba Pd Pd Ba", "substrate_atoms": 128, "positions_from_the_learned_potential_A": [[-0.97, 9.99, 6.75], [-1.84, 13.47, 6.75], [-2.81, 8.59, 7.56], [-0.0, 12.06, 7.56], [-2.77, 11.45, 7.8], [-5.66, 7.98, 7.8], [-4.6, 10.03, 8.53], [-3.83, 13.5, 8.53], [-1.03, 11.73, 9.68], [-1.77, 8.26, 9.68], [-2.81, 10.31, 10.55], [-0.0, 13.78, 10.55], [-2.83, 13.2, 10.81], [-5.59, 9.73, 10.81], [-4.62, 11.78, 11.69], [-3.8, 8.31, 11.69], [-0.98, 13.52, 12.74], [-1.79, 10.03, 12.74], [-2.78, 12.11, 13.57], [-0.03, 8.61, 13.62], [-2.82, 8.04, 13.86], [-5.61, 11.55, 13.86], [-4.56, 13.6, 14.69], [-3.84, 10.11, 14.68], [-1.04, 8.21, 15.89], [-1.78, 11.81, 15.84], [-2.86, 6.81, 16.63], [-0.01, 10.34, 16.48], [-2.79, 9.68, 16.76], [-5.57, 13.23, 16.82], [-4.62, 8.47, 17.82], [-3.65, 11.87, 17.64], [-6.58, 9.99, 6.75], [-7.45, 13.47, 6.75], [-2.81, 15.53, 7.56], [-5.61, 12.06, 7.56], [-8.38, 11.45, 7.8], [-5.66, 14.92, 7.8], [-4.6, 16.97, 8.53], [-9.44, 13.5, 8.53], [-6.64, 11.73, 9.68], [-1.77, 15.2, 9.68], [-2.81, 17.25, 10.55], [-5.61, 13.78, 10.55], [-8.44, 13.2, 10.81], [-5.59, 16.67, 10.81], [-4.62, 18.73, 11.69], [-3.8, 15.25, 11.69], [-6.61, 13.53, 12.74], [-7.4, 10.05, 12.74], [-8.39, 12.1, 13.6], [-5.62, 8.64, 13.62], [-2.78, 14.99, 13.83], [-5.59, 18.46, 13.87], [-10.2, 13.58, 14.71], [-3.8, 17.04, 14.75], [-6.57, 8.32, 15.92], [-7.36, 11.77, 15.87], [-2.81, 13.88, 16.55], [-5.53, 10.39, 16.58], [-2.77, 16.7, 16.89], [-5.56, 20.13, 16.89], [-4.6, 15.3, 17.88], [-9.22, 11.9, 17.73], [-6.58, 16.93, 6.75], [3.78, 6.52, 6.75], [-8.42, 15.53, 7.56], [-5.61, 19.0, 7.56], [2.85, 4.51, 7.8], [-0.05, 1.03, 7.8], [1.01, 3.09, 8.53], [1.79, 6.56, 8.53], [-6.64, 18.67, 9.68], [-7.38, 15.2, 9.68], [-8.42, 17.25, 10.55], [-5.61, 20.72, 10.55], [2.78, 6.26, 10.81], [0.02, 2.78, 10.81], [0.99, 4.84, 11.69], [-9.41, 15.25, 11.69], [4.61, 6.56, 12.75], [-7.41, 16.99, 12.75], [2.82, 5.15, 13.62], [-5.61, 15.6, 13.6], [-8.41, 14.98, 13.83], [0.0, 4.56, 13.85], [0.98, 6.6, 14.78], [1.79, 3.14, 14.72], [-6.57, 15.26, 15.89], [3.85, 4.78, 15.9], [-8.42, 13.83, 16.5], [-5.53, 17.28, 16.61], [-8.43, 16.64, 16.87], [-0.01, 6.27, 17.02], [0.9, 1.43, 17.79], [1.85, 4.84, 17.75], [-0.97, 3.05, 6.75], [-1.84, 6.52, 6.75], [2.8, 8.59, 7.56], [-0.0, 5.12, 7.56], [-2.77, 4.51, 7.8], [-0.05, 7.98, 7.8], [1.01, 10.03, 8.53], [-3.83, 6.56, 8.53], [-1.03, 4.79, 9.68], [3.84, 8.26, 9.68], [2.81, 10.31, 10.55], [-0.0, 6.84, 10.55], [-2.83, 6.26, 10.81], [0.02, 9.73, 10.81], [0.99, 11.78, 11.69], [1.81, 8.31, 11.69], [-1.01, 6.55, 12.75], [-1.82, 3.09, 12.75], [-2.79, 5.16, 13.63], [-0.03, 1.68, 13.61], [2.77, 8.02, 13.85], [0.01, 11.53, 13.85], [-4.59, 6.63, 14.77], [1.79, 10.08, 14.7], [-1.0, 1.31, 15.89], [-1.82, 4.78, 15.93], [2.77, 6.8, 16.5], [0.03, 3.4, 16.52], [2.77, 9.63, 16.83], [0.01, 13.23, 16.96], [0.85, 8.44, 17.8], [1.68, 11.64, 17.77], [-3.82, 9.42, 29.09], [-0.66, 9.85, 28.11], [-2.07, 8.12, 26.53], [-2.43, 11.15, 25.68], [-1.88, 8.36, 23.06], [-3.27, 10.78, 22.03], [-4.39, 9.12, 20.15], [-5.76, 11.72, 19.8], [-1.02, 12.89, 29.09], [-3.47, 6.38, 28.11], [0.73, 11.59, 26.53], [-5.23, 7.68, 25.68], [1.28, 11.47, 22.98], [-5.14, 7.66, 22.31], [-1.23, 12.49, 22.31], [-1.73, 14.66, 19.66], [-4.52, 15.49, 29.09], [-6.98, 8.99, 28.11], [-2.77, 14.19, 26.53], [-3.13, 17.22, 25.68], [-3.23, 14.15, 23.23], [-3.4, 16.95, 22.28], [-4.68, 15.42, 20.3], [-6.03, 18.17, 19.69], [-7.33, 12.02, 29.09], [-4.17, 12.46, 28.11], [-5.58, 10.72, 26.53], [-5.93, 13.75, 25.68], [-5.94, 10.47, 23.16], [-6.04, 13.83, 22.26], [-8.69, 10.98, 19.82], [-7.68, 14.63, 19.53], [3.19, 4.21, 29.09], [-4.87, 18.53, 28.11], [-6.28, 16.8, 26.53], [4.59, 5.94, 25.68], [-6.48, 16.8, 23.07], [4.79, 6.21, 22.26], [2.23, 3.8, 19.84], [3.25, 7.24, 19.62], [0.39, 0.74, 29.09], [-7.68, 15.06, 28.11], [-9.09, 13.32, 26.53], [1.78, 2.47, 25.68], [-9.09, 13.16, 22.8], [1.78, 2.43, 22.16], [0.54, 1.04, 20.14], [-0.76, 3.94, 19.59], [-0.32, 6.82, 29.09], [2.84, 7.25, 28.11], [1.43, 5.51, 26.53], [1.08, 8.55, 25.68], [1.6, 5.57, 22.75], [1.26, 8.67, 22.05], [0.18, 7.51, 19.87], [-1.24, 10.67, 19.6], [2.49, 10.29, 29.09], [0.04, 3.78, 28.11], [-1.37, 2.04, 26.53], [-1.73, 5.08, 25.68], [-1.26, 2.13, 23.02], [-1.38, 5.4, 22.42], [1.79, 10.09, 19.64], [-2.85, 6.73, 19.88]], "relaxed_positions_A": [[-0.97, 9.99, 6.75], [-1.84, 13.47, 6.75], [-2.81, 8.59, 7.56], [-0.0, 12.06, 7.56], [-2.77, 11.45, 7.8], [-5.66, 7.98, 7.8], [-4.6, 10.03, 8.53], [-3.83, 13.5, 8.53], [-1.03, 11.73, 9.68], [-1.77, 8.26, 9.68], [-2.81, 10.31, 10.55], [-0.0, 13.78, 10.55], [-2.83, 13.2, 10.81], [-5.59, 9.73, 10.81], [-4.62, 11.78, 11.69], [-3.8, 8.31, 11.69], [-0.99, 13.55, 12.75], [-1.79, 10.06, 12.75], [-2.78, 12.13, 13.57], [-0.03, 8.64, 13.63], [-2.81, 8.07, 13.88], [-5.61, 11.57, 13.86], [-4.56, 13.62, 14.73], [-3.84, 10.14, 14.69], [-1.02, 8.27, 15.92], [-1.78, 11.86, 15.86], [-2.84, 6.86, 16.65], [-0.0, 10.39, 16.51], [-2.8, 9.75, 16.78], [-5.55, 13.29, 16.89], [-4.61, 8.54, 17.88], [-3.65, 11.95, 17.7], [-6.58, 9.99, 6.75], [-7.45, 13.47, 6.75], [-2.81, 15.53, 7.56], [-5.61, 12.06, 7.56], [-8.38, 11.45, 7.8], [-5.66, 14.92, 7.8], [-4.6, 16.97, 8.53], [-9.44, 13.5, 8.53], [-6.64, 11.73, 9.68], [-1.77, 15.2, 9.68], [-2.81, 17.25, 10.55], [-5.61, 13.78, 10.55], [-8.44, 13.2, 10.81], [-5.59, 16.67, 10.81], [-4.62, 18.73, 11.69], [-3.8, 15.25, 11.69], [-6.62, 13.55, 12.75], [-7.4, 10.07, 12.75], [-8.4, 12.12, 13.61], [-5.63, 8.66, 13.63], [-2.8, 15.02, 13.83], [-5.59, 18.48, 13.88], [-10.2, 13.59, 14.74], [-3.8, 17.05, 14.77], [-6.55, 8.37, 15.94], [-7.37, 11.81, 15.9], [-2.8, 13.93, 16.54], [-5.53, 10.44, 16.57], [-2.78, 16.75, 16.93], [-5.55, 20.19, 16.93], [-4.59, 15.36, 17.93], [-9.24, 11.95, 17.79], [-6.58, 16.93, 6.75], [3.78, 6.52, 6.75], [-8.42, 15.53, 7.56], [-5.61, 19.0, 7.56], [2.85, 4.51, 7.8], [-0.05, 1.03, 7.8], [1.01, 3.09, 8.53], [1.79, 6.56, 8.53], [-6.64, 18.67, 9.68], [-7.38, 15.2, 9.68], [-8.42, 17.25, 10.55], [-5.61, 20.72, 10.55], [2.78, 6.26, 10.81], [0.02, 2.78, 10.81], [0.99, 4.84, 11.69], [-9.41, 15.25, 11.69], [4.6, 6.59, 12.76], [-7.41, 17.01, 12.76], [2.83, 5.17, 13.64], [-5.63, 15.61, 13.63], [-8.42, 15.01, 13.84], [0.01, 4.59, 13.86], [0.99, 6.62, 14.81], [1.79, 3.17, 14.74], [-6.58, 15.29, 15.93], [3.85, 4.8, 15.93], [-8.42, 13.86, 16.52], [-5.53, 17.32, 16.61], [-8.45, 16.69, 16.91], [0.03, 6.32, 17.04], [0.89, 1.48, 17.86], [1.84, 4.89, 17.82], [-0.97, 3.05, 6.75], [-1.84, 6.52, 6.75], [2.8, 8.59, 7.56], [-0.0, 5.12, 7.56], [-2.77, 4.51, 7.8], [-0.05, 7.98, 7.8], [1.01, 10.03, 8.53], [-3.83, 6.56, 8.53], [-1.03, 4.79, 9.68], [3.84, 8.26, 9.68], [2.81, 10.31, 10.55], [-0.0, 6.84, 10.55], [-2.83, 6.26, 10.81], [0.02, 9.73, 10.81], [0.99, 11.78, 11.69], [1.81, 8.31, 11.69], [-1.01, 6.59, 12.76], [-1.81, 3.12, 12.76], [-2.78, 5.18, 13.64], [-0.03, 1.71, 13.63], [2.78, 8.05, 13.86], [0.01, 11.56, 13.86], [-4.57, 6.66, 14.8], [1.79, 10.12, 14.71], [-1.0, 1.35, 15.92], [-1.82, 4.84, 15.96], [2.79, 6.83, 16.55], [0.02, 3.44, 16.55], [2.77, 9.69, 16.84], [0.03, 13.28, 16.98], [0.89, 8.49, 17.81], [1.67, 11.71, 17.84], [-3.83, 9.39, 29.2], [-0.68, 9.82, 28.22], [-2.08, 8.09, 26.63], [-2.44, 11.12, 25.78], [-1.87, 8.3, 23.16], [-3.27, 10.67, 22.09], [-4.47, 9.04, 20.24], [-5.82, 11.56, 19.83], [-1.03, 12.86, 29.2], [-3.48, 6.35, 28.22], [0.72, 11.56, 26.63], [-5.25, 7.65, 25.78], [1.21, 11.46, 22.96], [-5.16, 7.63, 22.43], [-1.31, 12.47, 22.33], [-1.75, 14.55, 19.72], [-4.54, 15.47, 29.2], [-6.99, 8.96, 28.22], [-2.79, 14.16, 26.63], [-3.14, 17.2, 25.78], [-3.19, 14.19, 23.34], [-3.39, 17.01, 22.35], [-4.64, 15.46, 20.34], [-6.09, 18.16, 19.72], [-7.34, 11.99, 29.2], [-4.18, 12.43, 28.22], [-5.59, 10.69, 26.63], [-5.95, 13.72, 25.78], [-5.92, 10.52, 23.26], [-5.97, 13.8, 22.26], [-8.73, 10.92, 19.82], [-7.65, 14.57, 19.57], [3.18, 4.18, 29.2], [-4.88, 18.5, 28.22], [-6.29, 16.77, 26.63], [4.57, 5.92, 25.78], [-6.45, 16.77, 23.13], [4.76, 6.16, 22.35], [2.18, 3.73, 19.85], [3.29, 7.28, 19.68], [0.37, 0.71, 29.2], [-7.69, 15.03, 28.22], [-9.1, 13.3, 26.63], [1.77, 2.44, 25.78], [-9.09, 13.17, 22.83], [1.8, 2.44, 22.26], [0.6, 1.16, 20.2], [-0.79, 3.98, 19.63], [-0.33, 6.79, 29.2], [2.83, 7.22, 28.22], [1.42, 5.49, 26.63], [1.07, 8.52, 25.78], [1.59, 5.54, 22.76], [1.26, 8.65, 22.08], [0.23, 7.58, 19.87], [-1.3, 10.61, 19.66], [2.48, 10.26, 29.2], [0.02, 3.75, 28.22], [-1.38, 2.01, 26.63], [-1.74, 5.05, 25.78], [-1.26, 2.11, 23.12], [-1.43, 5.29, 22.56], [1.73, 10.12, 19.64], [-2.79, 6.8, 19.94]], "largest_force_eV_per_A": 0.04}, "notes_on_the_results": {"warnings": ["The joined cell has rearranged, moving an atom of Pd in BaPd by 1.9 Å, and another search could end elsewhere.", "In the joined cell, through much of the slab of BaPd, some distances between neighbours have changed by about 0.4 Å beyond any strain, so it may no longer have the structure that is named."]}, "run_times": ["structure search with the learned potential PET-MAD and D3 (192 atoms): 373 s on 16 vCPUs (Intel Xeon).", "r²SCAN+rVV10 relaxation of a slab in our DFT code, 2 runs (128 to 192 atoms): 189 to 673 s each on 16 vCPUs (AMD EPYC).", "r²SCAN+rVV10 single point of a slab in our DFT code (192 atoms): 2,346 s on 60 vCPUs (Intel Xeon).", "r²SCAN+rVV10 single point of a slab in our DFT code (128 atoms): 135 s on 16 vCPUs (AMD EPYC).", "r²SCAN+rVV10 relaxation of a slab in our DFT code (64 atoms): 126 s on 16 vCPUs (AMD EPYC).", "r²SCAN+rVV10 single point of a slab in our DFT code (64 atoms): 202 s on 16 vCPUs (AMD EPYC).", "a step, with no result as it stopped with an error, 2 runs: 412 to 600 s each on 16 vCPUs (AMD EPYC)."]}